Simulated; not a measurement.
{"formula": "YSi2", "space_group": "P6/mmm", "property": "optical response and colour of a metal", "method": {"name": "r²SCAN", "program": "dft", "known_error": "In our tests on 21 metals, its reflectance near 633 nm missed the measured one by 4 percentage points in the median, but by 19 to 28 in copper, TiN and AuAl₂, and in an earlier test by 38 in VN."}, "notes": ["The spectrum is that of independent particles, without local fields or spin–orbit coupling. The free electrons' damping isn't calculated, but taken as 0.1 eV. The transitions between bands are smeared by 0.1 eV, and their lifetimes, which would smooth peaks and dips, are left out.", "A reflectance is a flat surface's at normal incidence, and the colour is that of its mirror reflection in daylight. They and ε are means over polarisations. The film is free-standing and has that mean ε, and the sunlight is AM1.5G. The sphere is far smaller than the wavelength, and a value for a range is a mean over photon energy.", "The lowest plasmon is taken as the first energy at which ε₁ rises through zero with an ε₂ under 2, or under 5 if that zero is sharp. The strongest peak of energy loss can lie far higher. Over 8 eV ε₁ often grazes zero, so the plasmon can be many eV wide, and another zero could have counted. Its energy hasn't been tested against measurement.", "The remaining notes are on the crystal's structure and ground state.", "A real form can lie above another if it is made at high pressure or temperature. DFT can also misrank two forms, as r²SCAN puts rutile above anatase, and hcp Co above bcc."], "structure": {"cell": {"a": 4.066, "c": 4.002}, "sites": [["Y", "1a", 0, 0, 0], ["Si", "2d", "1/3", "2/3", 0.5]], "relaxed_in": "r²SCAN", "starting_structure": "a calculated one from the Materials Project"}, "values": {"unscreened_plasma_energy_of_free_electrons_eV": 7.04, "least_unscreened_plasma_energy_over_polarisations_eV": 5.28, "polarisation_of_plasmon_and_onset": "across c", "lowest_plasmon_eV": 15.87, "interband_onset_eV": null, "reflectance_percent": {"450 nm": 65, "550 nm": 69, "633 nm": 71, "650 nm": 71}, "permittivity_at_633_nm": {"ε1": -19, "ε2": 23}, "interband_ε2": {"0.5 eV": 23, "0.75 eV": 25, "1 eV": 34, "1.25 eV": 39, "1.5 eV": 41, "2 eV": 21, "3 eV": 9.1, "5 eV": 10}, "plasmonic_quality_−ε1/ε2_at_633_nm": 0.85, "colour_CIELAB": {"L*": 87, "a*": 0, "b*": 4, "C*": 4}, "sunlight_absorbed_by_an_opaque_piece_percent": 30, "daylight_through_a_10_nm_film_percent": 21, "width_of_hyperbolic_range_eV": 0.0, "absorption_of_a_small_sphere_in_water_um2_per_um3": {"400 to 700 nm": 13, "700 to 1350 nm": 3.8}, "mean_interband_ε2_from_800_to_2500_nm": 33}, "ground_state": {"method": "r²SCAN", "program": "dft", "energy_above_hull_meV_per_atom": 96, "magnetic_order": "none"}, "notes_on_the_results": {"notes": ["The free electrons' plasma energy is 7.04 eV (7.8 across c and 5.3 along c). The plasmon is given for light polarised across c, where the crystal conducts best. With the transitions between bands, the lowest plasmon lies at 15.87 eV, where that polarisation's ε₁ rises through zero and ε₂, with the free electrons' part, is 0.12.", "Up to 8 eV, the mean ε₂ of the transitions between bands has local peaks of 41 at 1.4 eV and 11 at 4.3 eV. For light polarised across c, the ε₂ of the transitions between bands is already over 1 at 0.3 eV, the lowest energy that is looked at, so no onset is given. A clear window, in which it stays under 1 just above the plasmon, is looked for only where the plasmon lies under 5 eV.", "At 633 nm, by axis, ε is −28 + 26i across c and −1.8 + 17i along c. Depending on the polarisation, it reflects 80% across c and 53% along c, a contrast of 26 points by the unrounded values.", "The absorption of a small sphere of it in water has no strong, clear peak between 0.5 and 5 eV, but rises to 53 μm² per μm³ by 5 eV. The sphere's plasmon needs ε₁ near −3.5 and a small ε₂.", "From 2.89 eV to 4.22 eV, ε₁ is negative for one polarisation and positive for another, and that is the widest of several such stretches. But to count as hyperbolic it has to be larger in size than ε₂ in both, and no such range is 0.05 eV wide. Within that stretch it comes nearest at 3.80 eV, where ε is −2.7 + 7.2i across c and 3.5 + 11i along c.", "The remaining notes are on the crystal's structure and ground state.", "Another structure of this formula, one from the Materials Project in space group I4_1/amd, lies 17 meV per atom below the crystal."]}, "run_times": {"this_property": ["r²SCAN single point with independent-particle optics (3 atoms, 11×11×11 k-mesh, 23 empty bands): 80 s on 4 vCPUs (AMD EPYC)."]}}